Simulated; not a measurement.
{"formula": "Cu2NbSe4", "space_group": "P-42m", "property": "plasma frequency and Fermi velocity", "method": {"name": "r²SCAN+rVV10", "program": "The DFT code and BoltzTraP2 26.3.1", "known_error": "In our tests on 28 metals, its plasma frequencies missed the measured ones by 13% in the median and were mostly too high, most of all in the magnets Fe and FeSn, at 1.7 and 2.6 times the measured."}, "notes": ["BoltzTraP2 interpolated the bands from 125 irreducible k-points. The sums over the Fermi surface are at 300 K, without spin–orbit coupling. The plasma frequency is Drude's, unscreened. All electrons are taken to have one mean free path λ, which isn't calculated. Correlations that make electrons heavier are left out.", "These are the figures of the magnetic order that is given, and can change much with that order."], "caution": "The crystal's structure or ground state is in some doubt; see the notes after the results.", "values": {"plasma_frequency_eV": 1.71, "rms_fermi_velocity_1e5_m_per_s": 2.18, "resistivity_times_mean_free_path_1e-16_ohm_m2": 40.0, "lowest_plasma_frequency_eV": 1.69, "highest_plasma_frequency_eV": 1.73, "resistivity_times_mean_free_path_along_best_axis_1e-16_ohm_m2": 36.3, "resistivity_times_mean_free_path_along_worst_axis_1e-16_ohm_m2": 42.2, "spin_polarisation_of_current_percent": -38}, "structure": {"cell": {"a": 5.704, "c": 5.141}, "sites": [["Cu", "2e", 0.5, 0, 0], ["Nb", "1a", 0, 0, 0], ["Se", "4n", 0.253, 0.253, 0.2557]], "relaxed_in": "r²SCAN+rVV10", "starting_structure": "a calculated one from the Alexandria database"}, "ground_state": {"method": "r²SCAN+rVV10", "program": "dft", "energy_above_hull_meV_per_atom": 99, "magnetic_order": "ferromagnetic", "kind_of_order_is_decided_in_this_method": false}, "notes_on_the_results": {"notes": ["The plasma frequency is 1.69 eV in the ab plane and 1.73 along c, with a root mean square of 1.71.", "The resistivity times λ is 42.2 × 10⁻¹⁶ Ω m² in the ab plane and 36.3 along c, with a harmonic mean of 40.0.", "The mean plasma frequency is 0.95 eV for the majority spin and 1.42 eV for the minority spin, which add in squares. In these sums the two spins have 0.22 and 0.34 states per eV and atom, with root-mean-square velocities of 1.95 and 2.31 × 10⁵ m/s. With one relaxation time, the current's spin polarisation is 38%, in favour of the minority spin.", "The remaining notes are on the crystal's structure and ground state.", "The magnetic order is undecided, since a rougher run with opposed spins, which are slight within the atomic spheres, ended near or below parallel spins and wasn't followed up. DFT often gives a metal weak moments that the real one lacks, so this one's may not be real."]}, "run_times": {"this_property": ["r²SCAN+rVV10 single point with band energies, 3 runs (7 atoms, 504 k-points, spin-polarised): from 29 s (bands at 58 k-points) to 63 s (bands at 320 k-points) on 16 vCPUs (Intel Xeon), summing to 2.3 min.", "BoltzTraP2, band interpolation and Boltzmann transport, 2 runs (7 atoms, 6 bands): 2 s (58 irreducible k-points) and 2 s (125 irreducible k-points) on 4 vCPUs (AMD EPYC).", "Together these used 37 vCPU-minutes."]}}